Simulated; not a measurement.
{"formula": "NiTa2O6", "space_group": "P4_2/mnm", "property": "the elastic constants, and the bulk, shear and Young's moduli, in HSE06", "method": {"name": "small strains in HSE06, starting from the crystal as relaxed in HSE06", "program": "dft", "run_in": "HSE06", "as_run": ["The DFT code strained the relaxed crystal in HSE06. Its stresses aren't corrected for its coarse k-mesh, since we make no such correction for a magnetic insulator."], "in_general": "The crystal is relaxed in HSE06, with D3 dispersion if its ground state is in HSE06+D3 or has layers, chains or molecules, and strained slightly along each independent direction, in its magnetic order. Each cell's atoms are relaxed on a coarse k-mesh, and r²SCAN's change of stress on a fine one corrects for that, except in magnetic, correlated or nearly gapless insulators. The moduli are Hill's means at 0 K. The DFT code relaxes the crystal and each strained cell's atoms, and gives the stresses. Our own scripts combine them and fit the constants."}, "notes": ["The DFT code strained the relaxed crystal in HSE06. Its stresses aren't corrected for its coarse k-mesh, since we make no such correction for a magnetic insulator."], "values": {"bulk_modulus_in_HSE06_in_GPa": 209, "shear_modulus_in_HSE06_in_GPa": 98, "Young's_modulus_in_HSE06_in_GPa": 254}, "structure": {"cell": {"a": 4.729, "c": 9.102}, "sites": [["Ni", "2a", 0, 0, 0], ["Ta", "4e", 0, 0, 0.3313], ["O", "4f", 0.3111, 0.3111, 0], ["O", "8j", 0.297, 0.297, 0.3251]], "relaxed_in": "HSE06", "starting_structure": "a measured one from the Crystallography Open Database"}, "notes_on_the_results": {"notes": ["Elastic constants in GPa (atoms relaxed under strains of about 1%, x along a and y in the plane of a and b, averaged over magnetic domains): C₁₁ = 272, C₁₂ = 172, C₁₃ = 152, C₃₃ = 410, C₄₄ = 90.3, C₆₆ = 197.", "A polycrystal, by Hill's mean: bulk modulus 209 GPa, shear modulus 97.7 GPa, Young's modulus 254 GPa, Poisson's ratio 0.30."]}, "run_times": {"this_calculation": ["HSE06 relaxation in a fixed cell for the elastic constants, 7 runs (36 atoms, 12 k-points, spin-polarised): from 7.9 min (3 steps) to 66 min (12 steps) on 16 vCPUs, summing to 4.1 h."]}}